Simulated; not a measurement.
{"formula": "TlMgNpCl6", "space_group": "P-31c", "property": "magnetic ground state among collinear orders", "method": {"name": "r²SCAN+U (U = 1 eV on Np)", "program": "dft", "known_error": "Our tests don't give its error for the magnetic order of a compound of Np or Pu, and it can choose the wrong order, or give one to a crystal that really has none."}, "notes": ["The moments are spins alone, and a site's is that within a sphere whose radius is about 0.4 of its atom's shortest bond.", "The values with spin–orbit coupling rest on a further run, with no atom moved and the spins started along c. All the others leave it out. A small change in an actinide's spin doesn't show that the coupling matters little.", "The moments on neptunium are the spins alone, without the orbital moment, which opposes the spin and is usually as large or larger. The real moments on neptunium, and their order, may be quite different, or they may vanish.", "With spin–orbit coupling a gap in r²SCAN+U is usually too narrow, so it needn't be nearer the real one than the gap without."], "caution": "Some of these results are doubtful; see the notes after them.", "values": {"magnetic_order": "ferromagnetic", "kind_of_order_is_decided_in_this_method": false, "net_moment_μB_per_formula_unit": 4.0, "magnetisation_T": 0.16, "site_moments_μB": {"Np": 3.71}, "with_spin_orbit": {"sizes_of_spin_moments_μB": {"Np": 3.58}, "net_spin_moment_μB_per_formula_unit": 3.88}, "without_it_on_the_same_k_points": {"sizes_of_spin_moments_μB": {"Np": 3.71}, "net_spin_moment_μB_per_formula_unit": 4.0}, "list_of_orders": [{"order": "spins opposed in 2/3 of the Np–Np pairs at 6.95 Å and 1/3 at 7.87 Å", "energy_meV_per_magnetic_atom": -0.1}, {"order": "spins opposed in 2/3 of the Np–Np pairs at 6.95 Å and 2/3 at 7.87 Å", "energy_meV_per_magnetic_atom": -0.1}, {"order": "spins opposed in 2/3 of the Np–Np pairs at 6.95 Å and half at 7.87 Å", "energy_meV_per_magnetic_atom": -0.1}, {"order": "spins opposed in none of the Np–Np pairs at 6.95 Å and all at 7.87 Å", "energy_meV_per_magnetic_atom": 0.0}, {"order": "parallel spins", "energy_meV_per_magnetic_atom": 0}]}, "structure": {"cell": {"a": 6.953, "c": 13.541}, "sites": [["Tl", "2b", 0, 0, 0], ["Mg", "2c", "1/3", "2/3", 0.25], ["Np", "2d", "2/3", "1/3", 0.25], ["Cl", "12i", 0.0267, 0.3831, 0.1425]], "relaxed_in": "r²SCAN+U (U = 1 eV on Np)", "starting_structure": "a calculated one from the Alexandria database"}, "ground_state": {"method": "r²SCAN+U", "program": "dft", "energy_above_hull_meV_per_atom": 55}, "notes_on_the_results": {"notes": ["By their coarse meshes of k-points, the list's energies can be several meV off.", "The lowest orders that were compared lie within 1 meV per magnetic atom of each other, so in this method the crystal would order only below about 10 K, if at all, unless other pairs of spins couple more strongly.", "The magnetic order is undecided, since the lowest states are too close to rank with confidence. One of them has opposed spins and no net moment, and the values are for another.", "This is the lowest state found from six collinear starts. The list's distances and energies, per Np, are from rougher runs with fewer k-points, on the structure relaxed from parallel spins. The differences below zero are too small for those runs to tell, and the lowest had no final run. The list leaves out further states, from 0.0 up.", "The electrons with a U may settle in several states, and this is the lowest that a search found in this cell."]}}